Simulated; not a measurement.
{"formula": "Mn6Fe7", "space_group": "R-3m", "property": "magnetocrystalline anisotropy and orbital moments", "method": {"name": "r²SCAN with spin–orbit coupling, in the projected form, by second variation, summed by tetrahedra, without the spins' canting", "program": "dft", "known_error": "On 20 ferromagnetic metals in our tests, given their measured structures and orders, it had the measured easy direction for 16 and the anisotropy constant within a factor of two for 10, but another order can reverse its sign. r²SCAN has no unique form for spins that can tilt. On 60 random magnets with small cells, in the DFT code but with smearing, older PAW data and coarser k-meshes, the spin–orbit part in its multicollinear form, which we trust less, differed from the projected form's by a median of 21%, and had the other sign for 6."}, "notes": ["The anisotropy is for 0 K, and includes the dipolar energy. We haven't tested the orbital moments against measurements.", "The remaining notes are on the crystal's structure and ground state.", "r²SCAN puts the magnetic metals Cr, Fe and Co too low in energy beside many of their compounds, so one that has been made can seem unstable, most of all where that element is among its competing phases.", "r²SCAN can give a metal moments that are too large, or that the real one lacks, and can choose the wrong order.", "r²SCAN's large moments on Mn made several metals' volumes over 5% too large in our tests."], "values": {"anisotropy_constant_MJ_per_m3": -1.2, "anisotropy_energy_meV_per_magnetic_atom": -0.096, "easy_plane_at_right_angles_to": "c", "direction_is_clear_of_the_k_point_error": true, "orbital_moments_μB": {"spins along c": {"Mn1": 0.003, "Mn2": 0.006, "Mn3": 0.009, "Fe1": 0.031, "Fe2": 0.038}, "spins along a": {"Mn1": 0.007, "Mn2": 0.006, "Mn3": 0.007, "Fe1": 0.039, "Fe2": 0.039}}}, "structure": {"cell": {"a": 4.737, "c": 25.777}, "sites": [["Mn", "6c", 0, 0, 0.1651], ["Mn", "6c", 0, 0, 0.3494], ["Mn", "6c", 0, 0, 0.4534], ["Fe", "3a", 0, 0, 0], ["Fe", "18h", 0.1646, 0.8354, 0.743]], "relaxed_in": "r²SCAN", "starting_structure": "a calculated one from the Alexandria database"}, "ground_state": {"method": "r²SCAN", "program": "dft", "energy_above_hull_meV_per_atom": 35, "magnetic_order": "antiferromagnetic"}, "notes_on_the_results": {"notes": ["In the calculated order, spins are parallel out to 2.34 Å, and opposed in all of the Mn3–Mn3 pairs at 2.40 Å and in none of the Fe1–Fe2 pairs at 2.41 Å. An element's sites are numbered as they come in the structure. The real crystal's pattern can be another.", "Spin–orbit coupling is added to the collinear state by second variation. In r²SCAN the spin moments within atomic spheres are Mn1 ±3.81, Mn2 ±3.60, Mn3 ±3.50, Fe1 ±2.68, Fe2 ±2.41 μB. The magnetic atoms are taken to be those of Mn1, Mn2, Mn3, Fe1 and Fe2.", "The spins lie in the plane at right angles to c. Along c they cost 0.096 meV per magnetic atom more, so K = −1.20 MJ/m³.", "In meV per magnetic atom, the energy along a less that along c is made of +0.002 from spin–orbit coupling in second variation with smearing, +0.000 from removing the smearing and −0.098 from the dipolar fields between the atoms (without a sample's shape). Half the change in each element's spin–orbit energy is Mn −0.020, Fe +0.021. That splits what two elements cause together equally between them, and would add up to the first part if second order were exact.", "Orbital moments are means over a site's atoms, projected on orthogonalised (Löwdin) atomic orbitals, in second variation, and positive where parallel to the atom's spin.", "The dipolar part is summed over the spin density of the run without spin–orbit coupling. It leaves out each atom's field on itself, taking an atom to be all the points that lie nearest to it. With touching spheres as the atoms, it would be −0.099 meV per magnetic atom, in place of −0.098.", "In its projected form, r²SCAN sees the spin density only along the direction that is being tested, so a tilt of the spins away from that direction has no exchange field. Symmetry lets the spins cant when they lie along some of these directions. The projected form leaves out the energy of that canting, which can exceed the whole anisotropy, and reverse its sign.", "The finest k-mesh has 1,024 points. The directions' energies are summed on it by tetrahedra, which have no smearing but converge more slowly with the k-mesh. The density, the spin and orbital moments and the elements' shares have a Gaussian smearing of 0.1 eV. The PAW data and the cutoff, of 561 eV, are the defaults of the DFT code."]}, "run_times": {"this_property": ["r²SCAN single point (26 atoms, 128 k-points, spin-polarised): 80 s on 8 vCPUs (Intel Xeon).", "NumPy and SciPy, dipolar sum over the spin density: 22 s on 8 vCPUs (Intel Xeon).", "r²SCAN single point with force-theorem magnetic anisotropy, continued from the converged state, 2 runs (26 atoms, 128 k-points, spin-polarised): 4.6 min and 20 min (1,024-point k-mesh for the non-self-consistent bands) on 8 vCPUs (Intel Xeon).", "Together these used 3.5 vCPU-hours."]}}